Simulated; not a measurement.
{"formula": "Sc2Co3Sn", "space_group": "P6_3/mmc", "property": "magnetic moments under pressure", "method": {"name": "r²SCAN, from cells of slightly less and more volume with the shape and atoms relaxed, at 0 K", "program": "dft", "known_error": "In our tests of r²SCAN on three strongly magnetic metals, the net moment's fall with pressure was within 12% of the measured one in two of them, but three times too small in YFe₂, and in 29 crystals whose d ln m/d ln V was 1 or more, another meta-GGA found no magnetic order in half, and typically differed by a factor of two in the rest."}, "notes": ["The values leave out spin–orbit coupling.", "The remaining notes are on the crystal's structure and ground state.", "r²SCAN puts the magnetic metals Cr, Fe and Co too low in energy beside many of their compounds, so one that has been made can seem unstable, most of all where that element is among its competing phases.", "r²SCAN can give a metal moments that are too large, or that the real one lacks, and can choose the wrong order."], "values": {"log_moment_slope_with_log_volume": 1.04, "hydrostatic_bulk_modulus_GPa": 118}, "structure": {"cell": {"a": 5.09, "c": 8.49}, "sites": [["Sc", "4f", "1/3", "2/3", 0.0741], ["Co", "6h", 0.8207, 0.6414, 0.25], ["Sn", "2a", 0, 0, 0]], "relaxed_in": "r²SCAN", "starting_structure": "a guess, made by putting other elements into another crystal's structure, and relaxing or resizing it with learned potentials"}, "ground_state": {"method": "r²SCAN", "program": "dft", "energy_above_hull_meV_per_atom": 41, "magnetic_order": "ferromagnetic"}, "notes_on_the_results": {"notes": ["With 2% less and more volume (steps of 0.02 in ln V), and the shape and atoms relaxed, in the same magnetic order, the pressure changes by +2.47 and −2.27 GPa, which is a bulk modulus of 118 GPa. Each 1% of volume changes a by 0.30% and c by 0.40%.", "The integral of the spin density's size, which is 1.13 μB per atom, changes by −2.15% when squeezed and by +2.01% when stretched, so d ln m/d ln V is 1.04. The net moment changes by −0.047 and +0.039 μB per formula unit."]}, "run_times": {"this_property": ["r²SCAN relaxation in a fixed cell, 5 runs (12 atoms, 600 k-points, spin-polarised): from 17 s (2 steps) to 43 s (1 step) on 16 vCPUs (Intel Xeon), summing to 2.6 min."]}}